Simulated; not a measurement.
{"formula": "CaLa2CoSn", "space_group": "P4/mmm", "property": "plasma frequency and Fermi velocity", "method": {"name": "r²SCAN", "program": "The DFT code and BoltzTraP2 26.3.1", "known_error": "In our tests on 28 metals, its plasma frequencies missed the measured ones by 13% in the median and were mostly too high, most of all in the magnets Fe and FeSn, at 1.7 and 2.6 times the measured."}, "notes": ["BoltzTraP2 interpolated the bands from 147 irreducible k-points. The sums over the Fermi surface are at 300 K, without spin–orbit coupling. The plasma frequency is Drude's, unscreened. All electrons are taken to have one mean free path λ, which isn't calculated. Correlations that make electrons heavier are left out.", "The remaining notes are on the crystal's structure and ground state.", "r²SCAN puts the magnetic metals Cr, Fe and Co too low in energy beside many of their compounds, so one that has been made can seem unstable, most of all where that element is among its competing phases."], "structure": {"cell": {"a": 5.154, "c": 5.411}, "sites": [["Ca", "1a", 0, 0, 0], ["La", "2e", 0, 0.5, 0.5], ["Co", "1b", 0, 0, 0.5], ["Sn", "1c", 0.5, 0.5, 0]], "relaxed_in": "r²SCAN", "starting_structure": "a calculated one from the Alexandria database"}, "values": {"plasma_frequency_eV": 3.13, "rms_fermi_velocity_1e5_m_per_s": 4.58, "resistivity_times_mean_free_path_1e-16_ohm_m2": 24.4, "lowest_plasma_frequency_eV": 1.86, "highest_plasma_frequency_eV": 3.6, "resistivity_times_mean_free_path_along_best_axis_1e-16_ohm_m2": 18.7, "resistivity_times_mean_free_path_along_worst_axis_1e-16_ohm_m2": 62.3}, "ground_state": {"method": "r²SCAN", "program": "dft", "energy_above_hull_meV_per_atom": 128, "magnetic_order": "none"}, "notes_on_the_results": {"notes": ["The plasma frequency is 3.60 eV in the ab plane and 1.86 along c, with a root mean square of 3.13. On their own k-mesh, these sums have 0.52 states per eV and atom at the Fermi level.", "The resistivity times λ is 18.7 × 10⁻¹⁶ Ω m² in the ab plane and 62.3 along c, with a harmonic mean of 24.4."]}, "run_times": {"this_property": ["r²SCAN single point with band energies, 2 runs (5 atoms, 320 k-points): 18 s (bands at 60 k-points) and 20 s (bands at 147 k-points) on 4 vCPUs (Intel Xeon).", "r²SCAN single point with band energies (5 atoms, 320 k-points, bands at 320 k-points): 13 s on 16 vCPUs (Intel Xeon).", "BoltzTraP2, band interpolation and Boltzmann transport, 2 runs (5 atoms, 5 bands): 7 s (60 irreducible k-points) and 8 s (147 irreducible k-points) on 4 vCPUs (Intel Xeon).", "Together these used 7.0 vCPU-minutes."]}}